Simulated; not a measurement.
{"formula": "Na3PaHf2Se6", "space_group": "C2/m", "property": "magnetic ground state among collinear orders", "method": {"name": "r²SCAN", "program": "dft", "known_error": "On compounds of Ce, Yb and the actinides in our tests, it told rightly whether a magnet has a net moment or is an antiferromagnet in 29 of 41, and gave moments to 30 of 43 that have no magnetic order. Its competing phases and elements may have used any of our builds. Put on one zero, their energies agreed within 0.13 meV per atom in nine of ten, but about one magnetic run in fifty ended in another state."}, "notes": ["The moments are spins alone, and a site's is that within a sphere whose radius is about 0.4 of its atom's shortest bond.", "The values with spin–orbit coupling rest on a further run, with no atom moved and the spins started along c. All the others leave it out.", "Few compounds of Pa have been made, so a missing competing phase is likelier than usual.", "A partly filled 5f shell has several states in r²SCAN, and a calculation can end in one that is up to 0.1 eV per atom above the lowest, with another gap and another ranking of the magnetic orders. In our tests, r²SCAN's volumes for metals with moments on uranium, plutonium or americium ran from 6% too small to 15% too large.", "DFT can miss strong correlation in the 5f bands of protactinium, so the real states at the Fermi level may be quite different.", "r²SCAN can give a metal moments that are too large, or that the real one lacks, and can choose the wrong order."], "caution": "Some of these results are doubtful; see the notes after them.", "values": {"magnetic_order": "antiferromagnetic", "kind_of_order_is_decided_in_this_method": true, "net_moment_μB_per_formula_unit": 0.0, "site_moments_μB": {"Pa": [1.1, -1.1], "Hf": [0.1, -0.1]}, "with_spin_orbit": {"sizes_of_spin_moments_μB": {"Pa": 0.96}}, "without_it_on_the_same_k_points": {"sizes_of_spin_moments_μB": {"Pa": 1.1}}, "list_of_orders": [{"order": "spins opposed in 2/3 of the Pa–Pa pairs at 6.74 Å and none at 7.47 Å", "energy_meV_per_magnetic_atom": -7.9}, {"order": "the ground state's order (spins opposed in 2/3 of the Pa–Pa pairs at 6.74 Å and all at 7.47 Å)", "energy_meV_per_magnetic_atom": -3.6}, {"order": "parallel spins", "energy_meV_per_magnetic_atom": 0}, {"order": "spins opposed in none of the Pa–Pa pairs at 6.74 Å and all at 7.47 Å", "energy_meV_per_magnetic_atom": 2.7}]}, "structure": {"cell": {"a": 6.723, "b": 11.711, "c": 7.481, "beta": 107.74}, "sites": [["Na", "2a", 0, 0, 0], ["Na", "4g", 0, 0.3368, 0], ["Pa", "2d", 0, 0.5, 0.5], ["Hf", "4h", 0, 0.1636, 0.5], ["Se", "4i", 0.228, 0, 0.7318], ["Se", "8j", 0.2507, 0.3245, 0.7285]], "relaxed_in": "r²SCAN", "starting_structure": "a calculated one from the Alexandria database"}, "ground_state": {"method": "r²SCAN", "program": "dft", "energy_above_hull_meV_per_atom": 65}, "notes_on_the_results": {"notes": ["By their coarse meshes of k-points, the list's energies can be several meV off.", "The moments on protactinium are the spins alone, without the orbital moment, which opposes the spin and is usually as large or larger. The real moments on protactinium, and their order, may be quite different, and in many such metals they vanish.", "Spins are parallel out to 6.72 Å, and opposed in all of the Pa–Pa pairs at 6.75 Å and in all at 7.48 Å.", "This is the lowest state found from seven collinear starts. The list's distances and energies, per Pa, are from rougher runs with fewer k-points, on the structure relaxed from parallel spins. With the two compared states relaxed and with the full k-points, this state lies 11.6 meV per Pa below parallel spins. The order that is lowest in the list ends 3.4 meV per Pa above this one. The list leaves out further states, from +3.8 up."]}}